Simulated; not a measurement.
{"formula": "MgAg8Sn2", "space_group": "Immm", "property": "electric field gradients and quadrupole couplings", "method": {"name": "r²SCAN", "program": "dft", "known_error": "In our tests on 74 crystals, 83 quadrupole couplings of various elements lay typically 10% from the measured ones, and within 25% four times in five, though small ones can be far off."}, "notes": ["The gradients are for atoms at rest. Vzz is the tensor's principal value of largest size. A coupling is the size of eQVzz/h, for the isotope's tabulated quadrupole moment Q (Stone, IAEA, INDC(NDS)-0833, 2021). A site's number counts its element's sites in the structure's order.", "Spin–orbit coupling is left out, which can move the gradients at and beside Sn. In our tests it moved some heavy elements' by next to nothing, and Bi's in Bi₂Se₃ by over half.", "The remaining notes are on the crystal's structure and ground state.", "r²SCAN puts grey tin, the reference for Sn, about 0.1 eV per atom too far below white tin, the metal (against the real difference in Mehl et al., arXiv:2010.07168). So a metal's formation energy can be about 0.1 eV too high for each Sn atom, as our fit to measured intermetallics also finds, with a wide scatter. That changes its energy above the hull only where elemental Sn is a competing phase."], "caution": "Some of these results are doubtful; see the notes after them.", "values": {"sites": {"Mg": {"Vzz_1e21_V_per_m2": 0.52, "asymmetry": 0.7, "Vzz_axis": "along c", "isotope": "25Mg", "quadrupole_coupling_size_MHz": 2.5, "highest_NQR_line_MHz": 0.695}, "Ag1": {"Vzz_1e21_V_per_m2": null}, "Ag2": {"Vzz_1e21_V_per_m2": 2.43, "asymmetry": 0.87}, "Ag3": {"Vzz_1e21_V_per_m2": 2.23, "asymmetry": 0.25}, "Sn": {"Vzz_1e21_V_per_m2": -5.63, "asymmetry": 0.31}}}, "structure": {"cell": {"a": 4.164, "b": 8.62, "c": 11.845}, "sites": [["Mg", "2a", 0, 0, 0], ["Ag", "4h", 0, 0.2626, 0.5], ["Ag", "4j", 0.5, 0, 0.1706], ["Ag", "8l", 0, 0.2502, 0.1633], ["Sn", "4i", 0, 0, 0.3488]], "relaxed_in": "r²SCAN", "starting_structure": "a calculated one from the Alexandria database"}, "ground_state": {"method": "r²SCAN", "program": "dft", "energy_above_hull_meV_per_atom": 58, "magnetic_order": "none"}, "notes_on_the_results": {"notes": ["In 10²¹ V/m², Vzz comes out as −1.26 (asymmetry 0.02) at Ag1. That isn't given as a value, since it changes much with the k-points.", "At Mg, a coarser mesh of k-points changes the gradient by 5%.", "At Ag2, Ag3 and Sn, a coarser mesh of k-points may change the gradient by up to a quarter, or by 0.04 × 10²¹ V/m² where it is small.", "Where the asymmetry is near 1, Vzz's sign and axis say little.", "The remaining notes are on the crystal's structure and ground state.", "Another structure of this formula, one from Alexandria in space group C2/m, lies 16 meV per atom below the crystal."]}, "run_times": {"this_property": ["r²SCAN single point with electric field gradients (11 atoms, 864 k-points): 20 s on 16 vCPUs (Intel Xeon).", "r²SCAN single point with electric field gradients (11 atoms, 432 k-points): 29 s on 4 vCPUs (Intel Xeon).", "Together these used 7.3 vCPU-minutes."]}}